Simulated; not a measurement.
{"formula": "CsAg3F6", "space_group": "P1", "property": "electric field gradients and quadrupole couplings", "method": {"name": "r²SCAN", "program": "dft", "known_error": "In our tests on 74 crystals, none a known magnet or with a U, 83 quadrupole couplings lay typically 10% from the measured ones, but small ones can be far off, and in four salts with nearly degenerate d orbitals Fe's Mössbauer splittings were mostly 1.6 to 3 times too large."}, "notes": ["The gradients are for atoms at rest. Vzz is the tensor's principal value of largest size. A coupling is the size of eQVzz/h, for the isotope's tabulated quadrupole moment Q (Stone, IAEA, INDC(NDS)-0833, 2021). A site's number counts its element's sites in the structure's order.", "The gradients are those of the magnetic state, whose order, uneven filling of the orbitals or slight distortion can give a site a gradient or an asymmetry that the structure's symmetry forbids. Where it makes a site's atoms differ, the largest is given. An NQR line leaves out the hyperfine field of that order, which would split it.", "The remaining notes are on the crystal's structure and ground state.", "r²SCAN can choose the wrong magnetic order, or give one to a crystal that really has none."], "caution": "Some of these results are doubtful; see the notes after them.", "structure": {"cell": {"a": 6.105, "b": 6.075, "c": 6.207, "alpha": 118.62, "beta": 92.45, "gamma": 116.98}, "sites": [["Cs", "1a", 0, 0, 0], ["Ag", "1a", 0.2711, 0.5151, 0.7612], ["Ag", "1a", 0.4017, 0.8749, 0.406], ["Ag", "1a", 0.7601, 0.5172, 0.2626], ["F", "1a", 0.0196, 0.5224, 0.5135], ["F", "1a", 0.1283, 0.0618, 0.5049], ["F", "1a", 0.4685, 0.9725, 0.0612], ["F", "1a", 0.5127, 0.5109, 0.0111], ["F", "1a", 0.5481, 0.6279, 0.5068], ["F", "1a", 0.9784, 0.4763, 0.0144]], "relaxed_in": "r²SCAN", "starting_structure": "a calculated one from the Alexandria database"}, "values": {"sites": {"Cs": {"Vzz_1e21_V_per_m2": -4.91, "asymmetry": 0.39, "Vzz_axis": "at 28° to its shortest bond (to F)", "isotope": "133Cs", "quadrupole_coupling_size_MHz": 0.407, "highest_NQR_line_MHz": 0.086}, "Ag1": {"Vzz_1e21_V_per_m2": -12.3, "asymmetry": 0.12}, "Ag2": {"Vzz_1e21_V_per_m2": 6.37, "asymmetry": 0.87}, "Ag3": {"Vzz_1e21_V_per_m2": -12.0, "asymmetry": 0.26}, "F1": {"Vzz_1e21_V_per_m2": 16.6, "asymmetry": 0.12}, "F2": {"Vzz_1e21_V_per_m2": 12.1, "asymmetry": 0.43}, "F3": {"Vzz_1e21_V_per_m2": 11.5, "asymmetry": 0.46}, "F4": {"Vzz_1e21_V_per_m2": 18.5, "asymmetry": 0.06}, "F5": {"Vzz_1e21_V_per_m2": 10.7, "asymmetry": 0.59}, "F6": {"Vzz_1e21_V_per_m2": 13.5, "asymmetry": 0.23}}}, "ground_state": {"method": "r²SCAN", "program": "dft", "energy_above_hull_meV_per_atom": 40, "magnetic_order": "antiferromagnetic"}, "notes_on_the_results": {"notes": ["Where the asymmetry is near 1, Vzz's sign and axis say little.", "The remaining notes are on the crystal's structure and ground state.", "Against the structure on which the magnetic orders were first compared, the lowest one's relaxation strains the crystal by up to 2.6% and shifts atoms by up to 0.08 Å.", "Without a U, the gap in r²SCAN of a compound with moments on an open d shell can be several times too narrow."]}, "run_times": {"this_property": ["r²SCAN single point with electric field gradients (20 atoms, 256 k-points, spin-polarised): 5.6 min on 16 vCPUs (Intel Xeon)."]}}